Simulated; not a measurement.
{"formula": "La2CuTe4", "space_group": "P2_1", "property": "relaxed structure and formation energy", "method": {"name": "r²SCAN+rVV10", "program": "dft", "known_error": "On compounds with a large volume per atom in our tests, it missed measured formation enthalpies by 0.06 eV per atom and volumes by 1.7% on average. Its competing phases and elements may have used any of our builds. Put on one zero, their energies agreed within 0.13 meV per atom in nine of ten, but about one magnetic run in fifty ended in another state."}, "notes": ["The values with spin–orbit coupling rest on a further run, with no atom moved. All the others leave it out.", "The hull is built from a list of measured and predicted phases of these elements, in the same method. Most of those were relaxed by a learned potential and then loosely by DFT, which in a few left the potential's cell as it was.", "In our tests the cohesive energies of 22 transition metals missed by 0.4 eV per atom on average, and a compound carries its elements' errors in proportion.", "The states at the Fermi level are averaged over about 0.1 eV.", "A label such as La1 counts that element's sites, in the structure's order.", "The formation energy is relative to double hcp La, fcc Cu and trigonal Te."], "caution": "Some of these results are doubtful; see the notes after them.", "values": {"formation_energy_eV_per_atom": -1.369, "energy_above_hull_meV_per_atom": 39, "cohesive_energy_eV_per_atom": 4.6, "band_gap_eV": 0.0, "states_at_fermi_level_per_eV_per_atom": 0.07, "unenhanced_sommerfeld_coefficient_mJ_per_K2_per_mol_of_atoms": 0.17, "density_g_per_cm3": 6.69, "volume_Å3_per_atom": 30.2, "magnetic_order": "none", "formation_energy_with_spin_orbit_eV_per_atom": -1.362, "band_gap_with_spin_orbit_eV": 0.0, "states_at_fermi_level_with_spin_orbit_per_eV_per_atom": 0.07, "dimensions_of_bonding": 3, "is_polar": true, "nearest_neighbours_Å": {"Cu–Te": 2.58, "La–Te": 3.18, "Te–Te": 3.2}, "neighbours": {"La1": "8 Te at 3.23 to 3.50 Å and 2 Cu at 3.29 and 3.53 Å", "La2": "8 Te at 3.18 to 3.49 Å and 1 Cu at 3.36 Å", "Cu": "4 Te (3 at 2.58 to 2.60 and 1 at 2.92 Å) and 3 La (1 at 3.29, 1 at 3.36 and 1 at 3.53 Å) [CuTe₄, with angles of 91 to 124°]", "Te1": "2 Cu at 2.59 and 2.92 Å (138° apart) and 4 La at 3.23 to 3.49 Å", "Te2": "1 Cu at 2.58 Å, 2 Te at 3.20 and 3.22 Å and 4 La at 3.27 to 3.41 Å", "Te3": "2 Te at 3.20 and 3.22 Å and 4 La (3 at 3.31 and 1 at 3.35 Å)", "Te4": "1 Cu at 2.60 Å and 4 La at 3.18 to 3.50 Å"}, "lowest_mixture_of_other_formulas": [{"formula": "LaTe2", "space_group": "P4bm", "share_of_atoms": 0.857, "formation_energy_eV_per_atom": -1.642, "structure_is_from": "the Materials Project"}, {"formula": "Cu", "share_of_atoms": 0.143}], "energy_above_that_mixture_meV_per_atom": 39}, "measured": ["Measured on Cu0.5LaTe2 (alloy, orthorhombic, Pbcm): density 6.84 g/cm³ (X-ray density)."], "structure": {"cell": {"a": 6.422, "b": 8.557, "c": 7.695, "beta": 90.29}, "sites": [["La", "2a", 0.0029, 0, 0.2288], ["La", "2a", 0.4947, 0.8814, 0.7615], ["Cu", "2a", 0.2002, 0.6555, 0.4199], ["Te", "2a", 0.0072, 0.8538, 0.6161], ["Te", "2a", 0.248, 0.6897, 0.0896], ["Te", "2a", 0.2534, 0.1917, 0.9207], ["Te", "2a", 0.4847, 0.5325, 0.6198]], "relaxed_in": "r²SCAN+rVV10", "before_relaxation": {"source": "a calculated one from the Materials Project", "space_group": "P2_1", "cell": {"a": 6.539, "b": 8.553, "c": 7.747, "beta": 90.23}, "sites": [["La", "2a", 0.0008, 0, 0.2276], ["La", "2a", 0.4953, 0.8846, 0.763], ["Cu", "2a", 0.183, 0.6468, 0.4136], ["Te", "2a", 0.0098, 0.8542, 0.6161], ["Te", "2a", 0.2487, 0.6922, 0.0862], ["Te", "2a", 0.2528, 0.1926, 0.9238], ["Te", "2a", 0.4804, 0.5372, 0.6159]]}}, "notes_on_the_results": {"notes": ["DFT reaches this structure both by itself and after a learned potential has taken the relaxation's first steps. No distortion of lower symmetry was looked for, except any that an order of spins or orbitals brings, so the crystal may be unstable against one.", "Through its 8 Te, each La shares faces with 2 La and 1 Cu, edges with 6 La and 1 Cu, and corners with 6 La and 3 Cu. Through its 4 Te, Cu shares faces with 2 La, edges with 2 La, and corners with 6 La and 2 Cu (Cu–Te–Cu 138°).", "Learned potentials relaxed some other structures of this formula and put them higher, and DFT didn't calculate them, so one may still be lower.", "No lower state came from starting with parallel spins."]}, "run_times": {"relaxation_and_ground_state": ["r²SCAN+rVV10 single point, 6 runs (14 atoms): from 36 s (72 k-points, light settings) to 73 s (210 k-points) on 4 vCPUs, summing to 4.8 min.", "r²SCAN+rVV10 relaxation (14 atoms, 96 k-points, 7 steps): 6 s on one H100 GPU.", "r²SCAN+rVV10 relaxation (14 atoms, 36 k-points, 4 steps): 40 s on 4 vCPUs (Intel Xeon 6975P-C).", "r²SCAN+rVV10 single point with band energies (14 atoms, 108 k-points, bands at 168 k-points): 35 s on 16 vCPUs (AMD EPYC).", "r²SCAN+rVV10 single point with density of states (14 atoms, 54 k-points, 432-point k-mesh for the density of states): 4 s on one H100 GPU.", "r²SCAN+rVV10+SOC single point with density of states (14 atoms, 54 k-points, 432-point k-mesh for the density of states): 1.9 min on 16 vCPUs (AMD EPYC).", "Together these used 62 vCPU-minutes and 9 s of an H100."]}}